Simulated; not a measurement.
{"material": "amorphous Si₀.₆Ti₀.₄O₁.₇₁N₀.₁₉ on 4H-SiC", "family": "amorphous insulators on GaN and silicon carbide", "design": {"channel": "4H-SiC", "host": "Si", "guest": "Ti", "share": 0.4, "nitrogen": 0.1}, "what": "one cell of amorphous Si₀.₆Ti₀.₄O₁.₇₁N₀.₁₉", "formula": "Ti16N8O68Si24", "method": "Quenched from the melt with the learned potential PET-MAD, which also gave the vibrations, and relaxed with its cell in r²SCAN (our DFT code). The gap with vibrations is from one snapshot, so its difference from the gap at rest is noisy. A gap is at Γ. It passes over one filled level for every 20 anions, and up to as many empty ones that are spread over fewer than ten atoms. The optical permittivity is from r²SCAN in VASP.", "check_against_measurements": {"summary": "Barriers for holes were compared with 18 photoemission values from three groups, mostly of simple oxides on GaN. A change of insulator within one group's values was 0.63 eV off, against 1.03 eV for predicting no change, but among the metal oxides alone it was hardly better than predicting no change. Barriers for electrons failed the same check (1.6 eV off, no better than no change), and oxynitrides, the interface's own dipole and the other properties are unchecked.", "properties": {"barrier for holes": {"bar": "missed, with an error in a change of 0.63 eV, where 0.5 was allowed and predicting no change gives 1.03", "least_change_taken_as_resolved": "0.65 eV"}}, "failed": {"barrier for electrons": "an error in a change of 1.63 eV, against a bar of 0.50 and 1.60 for predicting no change"}}, "known_limit": "Against 12 measured cases on GaN and SiC, ten of this method's conduction edges were within about 0.8 eV, as often high as low. MgO's was about 3 eV too low, and that of an oxide of Al and Ti 1.5 eV too high. So a change in the barrier for electrons between insulators was no better than predicting none.", "caveats": ["By our own rule, a cell is partly crystallised if its cations' strongest Bragg peak is over half a perfect crystal's. Glassy ones have 0.15 to 0.4 of it, and some lie between.", "The hybrid's gaps of these glasses can miss those of real films by about 2 eV either way. Silica's is 9.9 eV against a measured 8.9 (Afanas'ev and Stesmans, 2000), and MgO's barriers on GaN are 2.3 eV for holes and 0.1 for electrons, against a measured 1.2 and 2.8 (Supardan and colleagues, 2019)."], "quench_ps": 14.1, "partly_crystallised": false, "density_g_cm3": 2.443, "optical_permittivity_zz": 3.025, "gap_ev": {"r2scan": 3.379, "hse06": 4.471, "dielectric_dependent_pbe0": 5.979, "dielectric_dependent_pbe0_with_vibrations": 6.083}, "cations": {"Si": {"anions_around": 4.0, "median_bond_angstrom": 1.63}, "Ti": {"anions_around": 4.75, "median_bond_angstrom": 1.856}}, "largest_force_left_ev_angstrom": 0.015, "structure_from_learned_potential": {"lattice_angstrom": [[12.163, 0.0, 0.0], [0.0, 12.163, 0.0], [0.0, 0.0, 12.163]], "sites_fractional": [["N", 0.4886, 0.2248, 0.2642], ["O", 0.258, 0.9925, 0.5244], ["N", 0.7281, 0.7105, 0.3531], ["O", 0.4303, 0.4399, 0.8758], ["O", 0.8486, 0.4159, 0.8236], ["O", 0.4028, 0.3177, 0.7231], ["O", 0.5651, 0.083, 0.1271], ["Ti", 0.969, 0.469, 0.3107], ["O", 0.8982, 0.7852, 0.1972], ["O", 0.6467, 0.8299, 0.5828], ["O", 0.8183, 0.6946, 0.5638], ["N", 0.9025, 0.5691, 0.4102], ["O", 0.7176, 0.8674, 0.1852], ["O", 0.5011, 0.1338, 0.7892], ["Si", 0.5422, 0.6419, 0.7364], ["O", 0.0217, 0.5327, 0.1866], ["Ti", 0.5918, 0.4385, 0.5645], ["Si", 0.4604, 0.5472, 0.9522], ["O", 0.2769, 0.1792, 0.191], ["O", 0.358, 0.9694, 0.7072], ["O", 0.0884, 0.231, 0.4725], ["Ti", 0.1147, 0.4936, 0.0822], ["Ti", 0.5882, 0.7992, 0.1512], ["Si", 0.105, 0.3162, 0.8843], ["Ti", 0.4197, 0.262, 0.4009], ["O", 0.2102, 0.4056, 0.1495], ["Si", 0.2519, 0.6952, 0.9694], ["O", 0.6459, 0.3253, 0.6412], ["O", 0.8298, 0.8491, 0.9485], ["Si", 0.1631, 0.0893, 0.8323], ["Si", 0.1596, 0.4754, 0.6939], ["Si", 0.1618, 0.3445, 0.4727], ["O", 0.1667, 0.9426, 0.1522], ["O", 0.2976, 0.1336, 0.8293], ["O", 0.5203, 0.4937, 0.057], ["O", 0.2158, 0.7053, 0.8418], ["Si", 0.8404, 0.0357, 0.3097], ["O", 0.459, 0.9135, 0.5198], ["N", 0.0993, 0.5952, 0.6468], ["O", 0.4776, 0.7511, 0.6886], ["Ti", 0.9042, 0.1464, 0.8058], ["O", 0.5049, 0.366, 0.4697], ["Si", 0.7829, 0.626, 0.4517], ["N", 0.0696, 0.1864, 0.8507], ["O", 0.0003, 0.9325, 0.0304], ["Si", 0.3767, 0.0028, 0.4634], ["O", 0.7205, 0.0909, 0.3312], ["O", 0.1422, 0.0715, 0.3341], ["O", 0.8021, 0.8361, 0.7328], ["Ti", 0.873, 0.8926, 0.091], ["Si", 0.385, 0.9091, 0.0204], ["Si", 0.7904, 0.3383, 0.9163], ["Si", 0.7376, 0.7583, 0.6504], ["O", 0.5203, 0.7892, 0.2808], ["O", 0.6653, 0.3093, 0.8756], ["O", 0.2891, 0.8165, 0.0115], ["O", 0.9226, 0.2533, 0.7004], ["Ti", 0.3731, 0.2731, 0.8717], ["O", 0.2822, 0.5037, 0.7396], ["O", 0.3545, 0.6129, 0.9913], ["Si", 0.7718, 0.3734, 0.1586], ["Ti", 0.1175, 0.7285, 0.7336], ["O", 0.1734, 0.9997, 0.9311], ["O", 0.8358, 0.9116, 0.3642], ["O", 0.9972, 0.7897, 0.8], ["O", 0.1517, 0.0298, 0.7143], ["Si", 0.4031, 0.0462, 0.8041], ["Si", 0.9379, 0.3822, 0.7295], ["O", 0.7446, 0.1367, 0.7532], ["O", 0.1895, 0.8296, 0.6496], ["O", 0.9324, 0.1131, 0.3686], ["O", 0.5167, 0.5629, 0.2739], ["O", 0.4219, 0.1288, 0.4732], ["Ti", 0.1513, 0.2598, 0.1445], ["O", 0.3608, 0.008, 0.1089], ["Si", 0.1081, 0.0039, 0.0487], ["O", 0.8564, 0.2218, 0.9248], ["Ti", 0.2485, 0.0282, 0.2401], ["N", 0.0774, 0.447, 0.4238], ["O", 0.4963, 0.7033, 0.4854], ["Ti", 0.0029, 0.5365, 0.529], ["O", 0.0963, 0.1336, 0.0796], ["O", 0.4968, 0.845, 0.0487], ["O", 0.2784, 0.3182, 0.4104], ["O", 0.0652, 0.3583, 0.0086], ["O", 0.9195, 0.4505, 0.6174], ["Ti", 0.4313, 0.1542, 0.1301], ["O", 0.429, 0.2354, 0.0044], ["N", 0.0693, 0.4101, 0.7844], ["Si", 0.5864, 0.5427, 0.1617], ["O", 0.8019, 0.4026, 0.0319], ["Ti", 0.6313, 0.1613, 0.2334], ["O", 0.3528, 0.9759, 0.3347], ["O", 0.6842, 0.4641, 0.1985], ["O", 0.2398, 0.3238, 0.9021], ["O", 0.1531, 0.63, 0.0303], ["O", 0.8658, 0.0201, 0.179], ["Si", 0.2376, 0.9526, 0.6482], ["Si", 0.8896, 0.8678, 0.8289], ["Ti", 0.6329, 0.2218, 0.7565], ["Si", 0.798, 0.8108, 0.2841], ["O", 0.5252, 0.628, 0.8685], ["Si", 0.0534, 0.1655, 0.3623], ["O", 0.672, 0.661, 0.7152], ["N", 0.502, 0.5208, 0.6734], ["O", 0.0651, 0.261, 0.2644], ["O", 0.6303, 0.6613, 0.1181], ["O", 0.1848, 0.3833, 0.5985], ["O", 0.6774, 0.5438, 0.4813], ["Ti", 0.5698, 0.6738, 0.3611], ["Si", 0.4033, 0.4491, 0.7395], ["O", 0.9226, 0.9967, 0.8117], ["O", 0.4182, 0.9687, 0.9074], ["Si", 0.5157, 0.8051, 0.5701], ["O", 0.7173, 0.2536, 0.1583], ["O", 0.8683, 0.3764, 0.249]]}, "structure_after_r2scan": {"lattice_angstrom": [[12.452, -0.122, 0.0], [-0.122, 11.808, -0.112], [0.0, -0.112, 12.204]], "sites_fractional": [["N", 0.5093, 0.2349, 0.2583], ["O", 0.2582, 0.9888, 0.5329], ["N", 0.7292, 0.7023, 0.3422], ["O", 0.433, 0.4407, 0.8665], ["O", 0.8675, 0.421, 0.8223], ["O", 0.3843, 0.31, 0.7246], ["O", 0.562, 0.0653, 0.1373], ["Ti", 0.9629, 0.4468, 0.3109], ["O", 0.899, 0.7998, 0.1954], ["O", 0.6467, 0.8335, 0.58], ["O", 0.8122, 0.6933, 0.553], ["N", 0.8948, 0.5551, 0.4044], ["O", 0.7197, 0.8697, 0.1793], ["O", 0.5023, 0.1415, 0.7976], ["Si", 0.5425, 0.6381, 0.7276], ["O", 0.0196, 0.5194, 0.1956], ["Ti", 0.5797, 0.4294, 0.5522], ["Si", 0.4626, 0.5523, 0.9432], ["O", 0.3179, 0.1701, 0.2388], ["O", 0.3614, 0.9738, 0.7124], ["O", 0.0903, 0.228, 0.4886], ["Ti", 0.1148, 0.4872, 0.0922], ["Ti", 0.587, 0.8069, 0.1487], ["Si", 0.1109, 0.3302, 0.8794], ["Ti", 0.4093, 0.2528, 0.3751], ["O", 0.2074, 0.3853, 0.1547], ["Si", 0.2487, 0.6883, 0.9733], ["O", 0.6341, 0.3183, 0.6291], ["O", 0.8417, 0.8565, 0.9498], ["Si", 0.1649, 0.0934, 0.8419], ["Si", 0.1693, 0.4796, 0.6802], ["Si", 0.1597, 0.3465, 0.4684], ["O", 0.1602, 0.9315, 0.1545], ["O", 0.2985, 0.1355, 0.8415], ["O", 0.5175, 0.4964, 0.0474], ["O", 0.1923, 0.6861, 0.8545], ["Si", 0.8331, 0.0427, 0.3217], ["O", 0.4569, 0.9116, 0.5185], ["N", 0.102, 0.5975, 0.638], ["O", 0.4809, 0.7509, 0.6838], ["Ti", 0.9114, 0.148, 0.8069], ["O", 0.4816, 0.3582, 0.4629], ["Si", 0.7784, 0.6163, 0.442], ["N", 0.0733, 0.1922, 0.8613], ["O", 0.9922, 0.9835, 0.0443], ["Si", 0.3677, 0.9899, 0.4611], ["O", 0.7222, 0.1095, 0.3429], ["O", 0.1434, 0.0877, 0.3285], ["O", 0.7981, 0.8302, 0.7335], ["Ti", 0.8737, 0.9107, 0.0938], ["Si", 0.3811, 0.9067, 0.0213], ["Si", 0.8002, 0.3461, 0.9105], ["Si", 0.735, 0.7565, 0.6428], ["O", 0.5303, 0.7949, 0.2816], ["O", 0.6776, 0.3231, 0.8654], ["O", 0.2828, 0.8174, 0.0053], ["O", 0.9302, 0.249, 0.6981], ["Ti", 0.3695, 0.2817, 0.8802], ["O", 0.2857, 0.5129, 0.7353], ["O", 0.3559, 0.6142, 0.9782], ["Si", 0.7665, 0.3705, 0.1474], ["Ti", 0.1136, 0.7242, 0.738], ["O", 0.1703, 0.0032, 0.941], ["O", 0.8211, 0.9132, 0.3668], ["O", 0.9908, 0.7838, 0.7949], ["O", 0.1573, 0.0311, 0.7231], ["Si", 0.4046, 0.0523, 0.8119], ["Si", 0.9487, 0.3835, 0.7238], ["O", 0.7462, 0.1395, 0.7515], ["O", 0.1986, 0.8245, 0.6648], ["O", 0.9328, 0.1043, 0.3875], ["O", 0.5144, 0.5585, 0.2656], ["O", 0.4112, 0.1205, 0.4491], ["Ti", 0.185, 0.2543, 0.2198], ["O", 0.3541, 0.005, 0.114], ["Si", 0.1151, 0.0173, 0.0613], ["O", 0.8578, 0.2241, 0.9231], ["Ti", 0.2481, 0.0151, 0.2428], ["N", 0.07, 0.4467, 0.431], ["O", 0.5022, 0.6983, 0.4804], ["Ti", 0.9957, 0.5417, 0.5252], ["O", 0.1494, 0.1428, 0.1125], ["O", 0.4848, 0.8363, 0.0519], ["O", 0.2537, 0.3141, 0.3764], ["O", 0.0575, 0.3992, 0.9832], ["O", 0.9193, 0.4519, 0.6156], ["Ti", 0.4393, 0.1507, 0.1346], ["O", 0.4255, 0.235, 0.0122], ["N", 0.0817, 0.4065, 0.7641], ["Si", 0.5838, 0.5409, 0.1539], ["O", 0.8063, 0.4115, 0.0279], ["Ti", 0.6396, 0.1589, 0.2291], ["O", 0.3307, 0.9427, 0.34], ["O", 0.6777, 0.4593, 0.1874], ["O", 0.2408, 0.3373, 0.9077], ["O", 0.1683, 0.6261, 0.0577], ["O", 0.8534, 0.0361, 0.1903], ["Si", 0.2421, 0.9525, 0.6582], ["Si", 0.8892, 0.8652, 0.8247], ["Ti", 0.6374, 0.2231, 0.7549], ["Si", 0.7945, 0.8112, 0.2785], ["O", 0.53, 0.6317, 0.8605], ["Si", 0.0475, 0.1653, 0.3773], ["O", 0.6688, 0.654, 0.7015], ["N", 0.4978, 0.5137, 0.6647], ["O", 0.0487, 0.2699, 0.2863], ["O", 0.6286, 0.665, 0.1175], ["O", 0.2113, 0.3939, 0.5815], ["O", 0.6706, 0.5355, 0.4705], ["Ti", 0.5725, 0.6703, 0.3547], ["Si", 0.3974, 0.4452, 0.7311], ["O", 0.9262, 0.9952, 0.8017], ["O", 0.4197, 0.9731, 0.9143], ["Si", 0.5185, 0.8042, 0.5664], ["O", 0.7115, 0.2463, 0.1341], ["O", 0.8538, 0.3658, 0.2441]]}, "run_times": ["r²SCAN and HSE06 on the channel's crystal in our DFT code (8 atoms): 8 s on 16 vCPUs (Intel Xeon).", "melt, quench and vibrations of the glass with PET-MAD, 6 runs (116 atoms): 1,697 to 2,317 s each on 4 vCPUs (AMD EPYC, Intel Xeon).", "r²SCAN relaxation of the glass in our DFT code, 6 runs (116 atoms): 208 to 825 s each on 16 vCPUs (AMD EPYC, Intel Xeon).", "levels of the glass in our DFT code, once with HSE06 and twice with dielectric-dependent PBE0, 6 runs (116 atoms): 332 to 835 s each on 16 vCPUs (AMD EPYC, Intel Xeon).", "melt and quench of the insulator on the channel with PET-MAD, 10 runs (281 atoms): 696 to 1,962 s each on 16 vCPUs (AMD EPYC, Intel Xeon).", "r²SCAN relaxation of the stack in our DFT code, 10 runs (377 atoms): 299 to 570 s each on 16 vCPUs (Intel Xeon)."]}